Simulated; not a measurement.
{"formula": "CsK2CuS2", "space_group": "Pnnm", "property": "spin–orbit splittings at the band edges", "method": {"name": "r²SCAN with spin–orbit coupling", "program": "dft", "known_error": "In our tests on 11 semiconductors with no atom heavier than tellurium, r²SCAN's split-off energies were typically 5% under the measured ones (in Carrier and Wei, arXiv:cond-mat/0403409), while its gaps are usually too narrow, and its spin splittings have had only one test against measurement (Sakano et al., arXiv:1205.3005)."}, "notes": ["The bands, and so the gap, were made self-consistent with spin–orbit coupling, with no atom moved.", "The crystal has an inversion, which with time reversal keeps every level twofold, so no band's spins are split.", "Coordinates of k are in the reciprocal axes of the conventional cell.", "The remaining notes are on the crystal's structure and ground state.", "r²SCAN+rVV10 puts Cu's and Ag's filled d levels too high, so such a compound's gap is typically 0.6 to 1.1 eV too narrow, and can close."], "structure": {"cell": {"a": 7.81, "b": 8.174, "c": 5.689}, "sites": [["Cs", "2a", 0, 0, 0], ["K", "4g", 0.3932, 0.2405, 0], ["Cu", "2c", 0, 0.5, 0], ["S", "4g", 0.2425, 0.6149, 0]], "relaxed_in": "r²SCAN+rVV10", "starting_structure": "a calculated one from the Alexandria database"}, "values": {"r²SCAN_gap_without_the_coupling_eV": 2.65, "r²SCAN_gap_with_the_coupling_eV": 2.63, "valence_top_at": "zone-boundary point k = (0.5, 0.5, 0)", "conduction_bottom_at": "Γ", "valence_spin_splitting_meV": 0, "valence_spin_splitting_coefficient_α_eV_Å": 0, "conduction_spin_splitting_meV": 0, "conduction_spin_splitting_coefficient_α_eV_Å": 0}, "ground_state": {"method": "r²SCAN+rVV10", "program": "dft", "energy_above_hull_meV_per_atom": 4, "magnetic_order": "none"}, "notes_on_the_results": {"notes": ["Without the coupling, neither edge is a threefold level that lies clear of the other bands, so no split-off energy is given."]}, "run_times": {"this_property": ["r²SCAN single point, 2 runs (12 atoms): 8 s (24 k-points) and 16 s (120 k-points) on 4 vCPUs (Intel Xeon).", "r²SCAN single point with band energies (12 atoms, 24 k-points, bands at 53 k-points): 13 s on 16 vCPUs (Intel Xeon).", "r²SCAN single point with band energies (12 atoms, 24 k-points, bands at 25 k-points): 18 s on 4 vCPUs (Intel Xeon).", "r²SCAN+SOC single point with band energies (12 atoms, 24 k-points, with a search for the band edges over many further k-points): 16 s on 16 vCPUs (Intel Xeon).", "Together these used 11 vCPU-minutes."]}}